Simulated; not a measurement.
{"formula": "Li2PtO3", "space_group": "C2/m", "property": "spin–orbit splittings at the band edges", "method": {"name": "r²SCAN with spin–orbit coupling", "program": "dft", "known_error": "In our tests on 11 semiconductors with no atom heavier than tellurium, r²SCAN's split-off energies were typically 5% under the measured ones (in Carrier and Wei, arXiv:cond-mat/0403409), while its gaps are usually too narrow, and its spin splittings have had only one test against measurement (Sakano et al., arXiv:1205.3005)."}, "notes": ["The bands, and so the gap, were made self-consistent with spin–orbit coupling, with no atom moved.", "The crystal has an inversion, which with time reversal keeps every level twofold, so no band's spins are split.", "Coordinates of k are in the reciprocal axes of the conventional cell.", "The remaining notes are on the crystal's structure and ground state.", "In our tests on compounds of Rh, Ir, Pd, Pt or Au with oxygen or a halogen, the gap in r²SCAN was typically 30 to 50% narrower than HSE06's, which may itself be too wide."], "values": {"r²SCAN_gap_without_the_coupling_eV": 2.41, "r²SCAN_gap_with_the_coupling_eV": 2.35, "valence_top_at": "near k = (0.05, 0.99, 0.16)", "conduction_bottom_at": "near k = (0.15, 1, 0.39)", "valence_spin_splitting_meV": 0, "valence_spin_splitting_coefficient_α_eV_Å": 0, "conduction_spin_splitting_meV": 0, "conduction_spin_splitting_coefficient_α_eV_Å": 0}, "measured": ["Measured: band gap 2.3 eV (UV-visible reflectance)."], "structure": {"cell": {"a": 5.195, "b": 8.986, "c": 5.071, "beta": 110}, "sites": [["Li", "2a", 0, 0, 0], ["Li", "2d", 0, 0.5, 0.5], ["Li", "4g", 0, 0.3372, 0], ["Pt", "4h", 0, 0.1667, 0.5], ["O", "4i", 0.2319, 0, 0.7357], ["O", "8j", 0.249, 0.1735, 0.2668]], "relaxed_in": "r²SCAN", "starting_structure": "a calculated one from the Open Quantum Materials Database"}, "ground_state": {"method": "r²SCAN", "program": "dft", "energy_above_hull_meV_per_atom": 0, "magnetic_order": "none"}, "notes_on_the_results": {"notes": ["Without the coupling, the valence edge at the zone-boundary point k = (0, 1, 0) has three levels within 389 meV. With it, the second pair of levels there lies 333 meV lower than the first, and the third 619 meV lower. The closest fit to one threefold level has a split-off energy of 366 meV. That doesn't count as a value, since levels so far apart may be unrelated, and fit by chance.", "Without the coupling, the conduction edge isn't a threefold level that lies clear of the other bands, so it gets no split-off energy."]}, "run_times": {"this_property": ["r²SCAN+SOC single point with band energies (12 atoms, 100 k-points, with a search for the band edges over many further k-points): 8 s on 16 vCPUs (AMD EPYC)."]}}